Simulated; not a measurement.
{"formula": "Mn2Ga", "space_group": "Pnma", "property": "a calculation that gave no result", "of": {"calculation": "magnetocrystalline anisotropy", "settings": {"functional": "r2SCAN", "self-consistent": false}}, "method": {"name": "magnetocrystalline anisotropy, for the crystal as relaxed in r²SCAN", "program": "dft"}, "notes": ["The remaining notes are on the crystal's structure and ground state.", "r²SCAN can give a metal moments that are too large, or that the real one lacks, and can choose the wrong order.", "r²SCAN's large moments on Mn made several metals' volumes over 5% too large in our tests."], "caution": "The crystal's structure or ground state is in some doubt; see the notes after the results.", "structure": {"cell": {"a": 5.419, "b": 3.965, "c": 8.044}, "sites": [["Mn", "4c", 0.0806, 0.25, 0.2272], ["Mn", "4c", 0.1549, 0.25, 0.5678], ["Ga", "4c", 0.1848, 0.25, 0.8932]], "relaxed_in": "r²SCAN", "starting_structure": "a calculated one from the Alexandria database"}, "ground_state": {"method": "r²SCAN", "program": "dft", "energy_above_hull_meV_per_atom": 25, "magnetic_order": "antiferromagnetic"}, "notes_on_the_results": {"notes": ["The anisotropy is not settled, since the spins' response to spin–orbit coupling comes out unstable. An unstable response may be the method's fault, or the calculated collinear order may be no minimum.", "The remaining notes are on the crystal's structure and ground state.", "Another structure of this formula, one built by analogy with a form of Ni₂Ga, in space group P3m1, lies 7 meV per atom below the crystal."]}, "run_times": {"this_calculation": ["r²SCAN single point with force-theorem magnetic anisotropy, stopped by an error, 3 runs (12 atoms, 256 k-points, spin-polarised): 42 s to 2.4 min each on 16 vCPUs (AMD EPYC), summing to 4.2 min."]}}